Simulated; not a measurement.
{"defect": "Al in place of Zr", "place": "3.1 Å from the electrode's outer plane at interface 2, in the orthorhombic Hf₀.₅Zr₀.₅O₂", "stack": "orthorhombic Hf₀.₅Zr₀.₅O₂ between TiN(111) electrodes with 5.6 more O per nm²", "series": ["Al in place of the oxide's cation, in a stack of orthorhombic Hf₀.₅Zr₀.₅O₂ between TiN(111) electrodes with 5.6 more O per nm², by its depth", "Impurities in place of the oxide's cation at interface 2, in a stack of orthorhombic Hf₀.₅Zr₀.₅O₂ between TiN(111) electrodes with 5.6 more O per nm², by the element", "Al in place of the oxide's cation at the interface, for orthorhombic Hf₀.₅Zr₀.₅O₂ between electrodes, by the electrode"], "model": "The clean cell has 374 atoms and an area of 160 Å², with sides of 15.2 and 10.5 Å. It repeats the electrode and the oxide with no vacuum, so it's a shorted capacitor with two interfaces, whose outer planes of metal are 18.1 Å apart. The electrode is 7 atomic planes of rock-salt TiN(111), ending in Ti. It's strained by +1.6% and +1.3% in the plane, to fit the oxide, which has r²SCAN's lattice. The oxide has 9 O atoms beyond its formula for each interface. Its interior is polarised across the layers, from interface 2 towards interface 1, and its planes of Hf and Zr alternate. From interface 1 to 2, its planes of 12 cations have 20, 24, 25, 24, 24, 24 and 21 O atoms before, between and after them. The oxide's first layer at interface 1 is polarised the other way, which makes a head-to-head wall about 5 Å in, with an extra O atom. The learned potential PET-MAD annealed its faces from 2200 K, with springs that kept the electrode whole and the layers from mixing. r²SCAN took the lowest of 3 such stacks, tried 14 local disturbances on it (none of the last round lowered it by over 0.06 eV), and relaxed its atoms and period. It is one model, and a real interface has many structures. The Zr atoms at the head-to-head wall can trap electrons, which then count in the charge state of a defect beside them.", "method": "Plane-wave PAW DFT, with waves that fade out about a cutoff of 510 eV and end at 561, a shifted 2×2×1 k-mesh and 0.2 eV of Gaussian smearing, extrapolated to none. The meta-GGA r²SCAN relaxed all the atoms. The screened hybrid HSE06, the meta-GGA LAK and the GGA PBEsol are single points on its structures. Each functional's last run had a search for lower electronic states, and a free spin unless a note says otherwise. A hybrid gives the oxide the widest gap of these, and is the least suited to the metal. The learned potential PET-MAD relaxed 17 starts at this site. r²SCAN relaxed 3 of the resulting forms. Before r²SCAN's lowest form was chosen, another learned potential relaxed 64 distortions of the best so far, and r²SCAN relaxed 1 of the new forms that it gave. The lattice is the clean stack's. Every formation energy includes r²SCAN's step to a 4×4×1 mesh, which is +0.00 eV. The oxide's band edges are its bulk's in the same functional, lined up by the potential at its inner atoms. The cell is neutral, so any charge on the defect comes from the electrodes, whose Fermi level sets it. Every value is for this cell's 6.3 × 10¹³ defects per cm², with no correction to a lone defect. Inside the oxide that density favours smaller charges, lowers a positive defect's levels and raises a negative one's. No value has vibrations or temperature.", "known_errors": "Against 10 measured barriers for electrons, in stacks with stoichiometric interfaces, HSE06 was 1.34 eV off on average (42% of their size), mostly too low. That failed our check, as it did no better between like cases than predicting no change. Against 8 measured barriers for electrons, in stacks with oxidised interfaces, HSE06 was 0.80 eV off on average (25% of their size), mostly too low. That failed our check, as it did no better between like cases than predicting no change. A defect's shift of the barrier had the measured sign in 9 of 9 cases in HSE06, as a median over sites, though 7 of those medians were under 0.1 eV. No formation energy or size of a shift was checked. Where this model's barriers differ from a real gate's, a defect inside the oxide can take another charge there, and its energy differs by about its charge times that. In r²SCAN, doubling the cell's area (at one k-point) lowered the formation energies of charged defects inside the oxide by 0.07 to 0.21 eV in HfO₂ (four cases, averaging 3.5% of their mean size) and by 0.4 to 0.5 eV in SiO₂ (three, 23%). It moved two in amorphous Al₂O₃ by −0.1 and +0.7 eV, the second of which had rebuilt the small cell's glass, and two at an interface by up to 0.06 eV. A harder search, from other random starts, agreed within 0.02 eV in 22 of 23 sampled cases, and lowered one O vacancy in a glass by 1.4 eV (23%). Both used only PET-MAD. Further starts from another learned potential lowered 5 of 50 cases by over 0.1 eV, by a median of 0.4 eV (19%) and up to 4.8, and the method says whether this case had those. No search annealed, so a lower form can still be missed, above all in a glass.", "notes": ["In LAK, r²SCAN and PBEsol the oxide's inner atoms hold a little charge at the Fermi level, in the tails of the electrode's states or in states of their own.", "The clean oxide has filled states of its own in its gap, 1.1 eV under the Fermi level in r²SCAN.", "With a free spin HSE06 makes a false magnet of this electrode (0.19 μB on its average atom), so its values here have no spin."], "conventions": "A formation energy exchanges atoms with fcc Al and hcp Zr. A solid element has its r²SCAN structure and no spin, and a hybrid's energy for a metal is a doubtful zero. Edges and peaks count from the Fermi level, and the near atoms' places from the defect, with z rising through the oxide from interface 1 to 2. The barrier runs from the Fermi level to the oxide's conduction edge. The bands' shift fades towards a far electrode because the two are shorted. The barrier's shift follows that of the bands back to the nearer interface, and a positive one raises the electrode's effective work function. A peak is one in the density of Kohn–Sham states on the oxide's atoms near the defect, between −5 and +2.8 eV, and isn't a charge transition level. An orbital of both spins that lay wholly on those atoms would count as two states.", "the_site_in_the_clean_stack_in_r²SCAN": [{"atom": "Zr342", "bonds_angstrom": ["O 1.99", "O 2.03", "O 2.07", "O 2.14", "O 2.26", "O 2.35"], "bader_charge": 2.63}], "formation_energy_eV": {"HSE06": 0.64, "LAK": 0.53, "r²SCAN": 0.69, "PBEsol": 0.89}, "electron_barrier_of_the_clean_interface_eV": {"HSE06": 0.96, "LAK": 0.74, "r²SCAN": 0.75, "PBEsol": 0.64}, "shift_of_that_barrier_eV": {"HSE06": 0.13, "LAK": 0.11, "r²SCAN": 0.11, "PBEsol": 0.09}, "agreement_of_the_functionals": {"formation_energy": "the same sign in all, with a spread of 0.36 eV, or 52% of its mean size", "shift_of_the_barrier": "the same sign in all, with a spread of 0.04 eV, or 36% of its mean size"}, "relaxed_structure": {"r²SCAN": {"bonds_angstrom": {"Al375": {"O368": 1.78, "O329": 1.78, "O330": 1.78, "O316": 1.82}}, "largest_move_of_a_host_atom_angstrom": {"within 5 Å": 0.25, "beyond": 0.14}, "near_atoms_angstrom": {"Al375": [0.0, 0.0, 0.0], "O368": [0.07, 0.37, 1.74], "O329": [0.86, 1.37, -0.76], "O330": [1.1, -1.25, -0.64], "O316": [-1.54, 0.5, -0.85], "O319": [-1.54, -2.2, -1.1], "Hf306": [-0.3, 1.95, -2.36], "O355": [-1.44, -2.12, 1.8], "O294": [0.69, 0.21, -3.16], "Ti15": [0.13, -1.22, 3.01], "O348": [1.7, -2.06, 1.89], "Hf307": [2.28, -0.67, -2.28], "Zr343": [2.41, 2.35, 0.2], "O351": [-2.85, 0.76, 1.82], "O372": [1.07, 2.87, 1.69], "Hf303": [-2.63, -0.72, -2.24], "Zr339": [-2.78, 2.25, 0.3]}}}, "other_minima_without_the_electronic_search": {"r²SCAN": [{"eV_higher": 0.63, "bonded_to": "five O"}]}, "electrons": {"HSE06": {"oxide_edges_nearest_the_defect_in_the_clean_stack_eV": {"valence": -4.65, "conduction": 0.91}, "those_edges_as_the_layer_of_defects_shifts_them_eV": {"valence": -4.57, "conduction": 1.0}, "peaks_that_it_adds_in_that_gap": "none found", "bader_electrons_gained_by_the_electrode": -0.41, "bader_charges": {"Al375": 2.56, "O368": -1.54, "O329": -1.49, "O330": -1.51, "O316": -1.53}, "their_changes_from_the_clean_stack": {"O368": -0.15, "O329": -0.12, "O330": -0.16, "O316": -0.14}, "shift_of_the_oxide's_bands_eV_by_distance_from_that_interface": {"4 Å": 0.08, "7 Å": 0.09, "10 Å": 0.08, "12 Å": 0.06, "15 Å": 0.05}}, "LAK": {"oxide_edges_nearest_the_defect_in_the_clean_stack_eV": {"valence": -3.88, "conduction": 0.7}, "those_edges_as_the_layer_of_defects_shifts_them_eV": {"valence": -3.8, "conduction": 0.77}, "peaks_that_it_adds_in_that_gap": "none found", "bader_electrons_gained_by_the_electrode": -0.39, "bader_charges": {"Al375": 2.58, "O368": -1.54, "O329": -1.49, "O330": -1.51, "O316": -1.53}, "their_changes_from_the_clean_stack": {"O368": -0.16, "O329": -0.13, "O330": -0.17, "O316": -0.15}, "spin_on_the_near_atoms_muB": 0.0, "shift_of_the_oxide's_bands_eV_by_distance_from_that_interface": {"4 Å": 0.07, "7 Å": 0.08, "10 Å": 0.06, "12 Å": 0.04, "15 Å": 0.03}}, "r²SCAN": {"oxide_edges_nearest_the_defect_in_the_clean_stack_eV": {"valence": -3.75, "conduction": 0.7}, "those_edges_as_the_layer_of_defects_shifts_them_eV": {"valence": -3.67, "conduction": 0.78}, "peaks_that_it_adds_in_that_gap": "none found", "bader_electrons_gained_by_the_electrode": -0.38, "bader_charges": {"Al375": 2.57, "O368": -1.52, "O329": -1.47, "O330": -1.5, "O316": -1.51}, "their_changes_from_the_clean_stack": {"O368": -0.16, "O329": -0.13, "O330": -0.17, "O316": -0.15}, "spin_on_the_near_atoms_muB": 0.0, "shift_of_the_oxide's_bands_eV_by_distance_from_that_interface": {"4 Å": 0.07, "7 Å": 0.08, "10 Å": 0.06, "12 Å": 0.04, "15 Å": 0.03}}, "PBEsol": {"oxide_edges_nearest_the_defect_in_the_clean_stack_eV": {"valence": -3.28, "conduction": 0.6}, "those_edges_as_the_layer_of_defects_shifts_them_eV": {"valence": -3.21, "conduction": 0.66}, "peaks_that_it_adds_in_that_gap": "none found", "bader_electrons_gained_by_the_electrode": -0.35, "bader_charges": {"Al375": 2.51, "O368": -1.47, "O329": -1.42, "O330": -1.45, "O316": -1.46}, "their_changes_from_the_clean_stack": {"O368": -0.17, "O329": -0.14, "O330": -0.18, "O316": -0.16}, "spin_on_the_near_atoms_muB": 0.0, "shift_of_the_oxide's_bands_eV_by_distance_from_that_interface": {"4 Å": 0.06, "7 Å": 0.06, "10 Å": 0.05, "12 Å": 0.03, "15 Å": 0.02}}}, "run_times": ["search of the defect's forms with the learned potential PET-MAD (374 atoms): 214 s on 16 vCPUs (Intel Xeon).", "relaxation with r²SCAN, 5 runs (374 atoms): 123 to 909 s each on 32 vCPUs (AMD EPYC, AMD EPYC 9755, Intel Xeon).", "single point with r²SCAN, 4 runs (374 atoms): 703 to 2,652 s each on 32 vCPUs (AMD EPYC, AMD EPYC 9755, Intel Xeon).", "relaxations with a learned potential, and not DFT (374 atoms): 18 s on one shared H100.", "single point with HSE06, 2 runs (374 atoms): 148 to 2,319 s each on one H200.", "run in the DFT code that needed a larger machine (374 atoms): 1,801 s on 60 vCPUs (Intel Xeon).", "single point with HSE06 (374 atoms): 160 s on one H100.", "single point with LAK, 2 runs (374 atoms): 1,137 to 3,085 s each on 32 vCPUs (AMD EPYC, AMD EPYC 9755).", "single point with PBEsol, 2 runs (374 atoms): 508 to 1,430 s each on 32 vCPUs (AMD EPYC, AMD EPYC 9755)."]}